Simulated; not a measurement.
{"what": "The least recoil energy that knocks H₂O off a surface, as in sputtering and in the ion step of plasma atomic layer etching", "surface": "bare amorphous InGaZnO₄, then modified (added HF: 9 in the cell, or 7.7 per nm²)", "kick": "It's given to the group H₂O, led by its O, along the outward normal. All its atoms get the same velocity, whereas a real collision usually hits one. Of a recoil of the O alone, only 89% would be the motion of the group as a whole, so its threshold could be quite different.", "series": "Other records change the material, its ending, the modifier, its coverage, the kicked atoms or the angle.", "method": "Born–Oppenheimer molecular dynamics in plane-wave PAW DFT, with r²SCAN in VASP, a cutoff of 400 eV and no dipole correction. It has Γ alone, Gaussian smearing of 0.08 eV, whose free energy it follows, and the PAW files F, Ga_d, H, In_d, O and Zn.", "search": "The kicked atoms are given one common velocity, and the rest start still, at 0 K. Velocity Verlet moves them on VASP's forces, with no thermostat and a time step that keeps each move under about 0.1 Å. As bonds stretch, the electrons are solved again from spin-polarised starts, and a lower state is taken. A trial near the threshold then goes back to about where that state became the lower. The energy that it still gains is added to the outward motion of the kicked atoms and their ligands. A trial ends once the leading atom has turned back, or has come clear, with whatever it carries, by 2.5 Å more than the covalent radii's sum and at least 4 Å, or by 0.8 Å less once it's over the whole slab and pulled by under 0.2 eV/Å. One that does neither in 1.6 ps or 700 steps, or that nears the slab's next image, counts as not leaving. One that is clear counts as leaving if it has energy to spare. That is its kinetic energy along the normal, less the binding that remains and the numerical drift of the total energy, of which a hot molecule, or one with atoms that weren't kicked, is charged only its rise's share. The binding comes from the slab and the fragment calculated apart, each neutral and as it stands. Kicks are tried until one that takes it off and one that doesn't lie within 6%. That assumes that a stronger kick never does less, which can fail where the atom runs into others or can take them with it. Where that seemed likely, a weaker kick was tried too.", "limits": "This is one site and one direction, and counts only the first flight. What leaves is taken to be neutral, and the electrons stay in their lowest state that was found. Their total spin is free to change, which a real flight may be too quick for, and would then cost more. There are no vibrations, which would spread the threshold, and no spin–orbit coupling, which would lower it for a heavy open-shell atom. It isn't the ion energy at which sputtering begins, since an ion passes on only part of its energy, and that has to be turned outwards.", "check_against_measurements": "Three thresholds in r²SCAN were checked against electron-beam damage. A threshold's largest part is the energy to free an atom, which was checked by 24 elements' cohesive energies, without zero-point or spin–orbit terms. In r²SCAN those are a mean of 0.36 eV (6%) off, and the differences between elements 0.51 eV (25%), of which 94% have the right sign. The three thresholds meet the marks that were set beforehand, and those differences miss theirs, of 20%. Neither check has a surface of this sort, so it's unchecked.", "slab": "Ga₁₂In₁₂Zn₁₂F₉H₁₅O₅₁, over 116 Å². The slab was cut from a glass that the learned potential PET-MAD-S 1.6 quenched from the melt, and that r²SCAN+rVV10 relaxed to zero stress. Its lower part is held, and carries three split water molecules. That potential placed the water, and annealed the slab, and r²SCAN+rVV10 then chose among several forms. Of the surface before its modification: This is one patch of 1.2 nm² of one glass, whose sites differ from each other and from other patches'. The modified layer is the lowest, in r²SCAN+rVV10 in our DFT code, of those that learned potentials proposed after 10,512 trial structures. A plasma leaves a layer that is less ordered, and often thicker. Its lattice is r²SCAN+rVV10's, from our DFT code. Its free atoms were relaxed in r²SCAN in VASP, to a largest force of 0.03 eV/Å.", "threshold_in_r²SCAN": {"eV": 1.7, "between_eV": [1.673, 1.765], "found": "where the spare energy vanishes, by interpolation", "the_O_leaves_just_above_it_as": "H₂O", "ratio_to_the_frozen_removal_energy": 1.0}, "the_kicked_atoms": {"about": "In r²SCAN, before the kick. Bonds are judged by distance, up to 1.25 times the covalent radii's sum, but none is counted between a compound's cations, and only one for an H on a non-metal. Bader's charges scatter by about 0.1 e between like atoms.", "kicked_mass_Da": 18.0, "depth_of_the_O_under_the_highest_atom_Å": 0.65, "bonds_to_the_rest_Å": {"O–Zn": [2.08]}, "bonds_within_the_group_Å": {"O–H": [0.97, 1.01]}, "Bader_charges_e": {"the_kicked_O": -1.32, "the_whole_group": 0.05, "mean_of_the_atoms_that_hold_it": {"Zn": 1.43}}, "the_slab's_gap_on_these_k_points_eV": 2.34}, "frozen_removal_energy": {"about": "The energy to take the kicked atoms far away with every atom frozen, theirs and the slab's, as single points on the r²SCAN structure. The slab and the free atoms are each neutral, and each the lowest that a few starting spins led to. The other methods start from r²SCAN's electronic states, and only rVV10 has long-range dispersion. Nothing relaxes, so it's more than a desorption energy.", "eV": {"r²SCAN": 1.69, "r²SCAN+rVV10": 1.83, "PBEsol": 1.63, "RPBE": 1.0, "HSE06": 1.5}, "the_methods": "agree that it costs energy", "spread_eV": 0.82, "spread_%_of_r²SCAN's": 48.6, "moments_in_r²SCAN_μB": {"free H₂O": 0, "the slab that is left": 0.0}}, "trials_in_r²SCAN": [{"kick_eV": 1.673, "outcome": "H₂O comes clear, but would fall back", "after_fs": 204, "steps_calculated": 136, "highest_rise_of_the_group's_centre_Å": 4.42, "binding_that_remains_eV": 0.11, "spare_eV": -0.04, "drift_of_the_total_energy_%_of_the_kick": 8.2}, {"kick_eV": 1.765, "outcome": "H₂O leaves", "after_fs": 172, "steps_calculated": 115, "highest_rise_of_the_group's_centre_Å": 4.26, "binding_that_remains_eV": 0.1, "spare_eV": 0.09, "drift_of_the_total_energy_%_of_the_kick": 7.5}, {"kick_eV": 2.672, "outcome": "H₂O leaves", "after_fs": 85, "steps_calculated": 57, "highest_rise_of_the_group's_centre_Å": 3.53, "binding_that_remains_eV": 0.1, "spare_eV": 1.04, "drift_of_the_total_energy_%_of_the_kick": 4.5}], "the_slowest_flight_that_left": {"about": "In r²SCAN, after the kick of 1.765 eV. The rise, the kinetic energy and the pull are along the normal, for the centre of mass of the kicked atoms with any ligands that hung on them, less any that have broken away. Their moment is that within the PAW spheres, which hold only part of it.", "columns": ["fs", "rise_Å", "kinetic_energy_eV", "the_cell's_potential_energy_eV", "pull_back_eV_per_Å", "moment_μB"], "rows": [[13.3, 0.55, 1.33, 0.42, 1.05, 0.0], [26.8, 1.01, 0.93, 0.76, 0.64, 0.0], [44.8, 1.54, 0.68, 1.03, 0.34, 0.0], [64.3, 2.03, 0.54, 1.2, 0.0], [85.3, 2.52, 0.46, 0.13, 0.0], [109.3, 3.03, 0.4, 1.3, 0.1, 0.0], [133.3, 3.51, 0.36, 1.36, 0.07, 0.0], [158.8, 4.0, 0.33, 1.39, 0.03, 0.0]], "hardest_pull_eV_per_Å": 1.1, "at_a_rise_of_Å": 0.43, "as_H₂O_comes_clear": {"angle_from_the_normal_deg": 19, "kinetic_energy_of_its_sideways_motion_eV": 0.04, "kinetic_energy_of_its_rotation_and_vibration_eV": 0.01, "kinetic_energy_of_the_slab_eV": 0.13, "largest_move_of_an_atom_of_the_slab_Å": 0.26}}, "tests_of_the_method": {"The frozen removal energy in r²SCAN on a shifted 2×2 mesh": {"eV": 1.7, "difference_eV": 0.0, "difference_%": 0.2}}, "structure": {"about": "In Å, with atoms counted from 0.", "cell": [[10.829, 0.0, 0.0], [0.318, 10.751, 0.0], [0.0, 0.0, 26.3]], "symbols": ["O", "O", "Zn", "Zn", "O", "In", "In", "O", "O", "O", "Zn", "O", "O", "In", "Ga", "Ga", "O", "O", "O", "O", "O", "Zn", "O", "In", "In", "O", "O", "O", "O", "In", "O", "In", "Zn", "O", "Ga", "Zn", "In", "O", "Zn", "O", "O", "H", "H", "O", "H", "H", "O", "H", "H", "In", "O", "O", "O", "O", "Ga", "O", "O", "Zn", "O", "O", "Ga", "O", "O", "O", "O", "Ga", "Ga", "In", "Zn", "O", "Zn", "In", "In", "Ga", "O", "O", "O", "O", "Ga", "O", "O", "Zn", "O", "Zn", "O", "O", "O", "O", "O", "Ga", "O", "Ga", "Ga", "H", "F", "H", "F", "H", "F", "F", "H", "F", "H", "F", "H", "H", "F", "F", "H", "F", "H"], "positions": [[8.868, 9.608, 3.05], [4.489, 2.702, 5.114], [3.717, 7.121, 3.902], [6.086, 3.032, 4.03], [6.423, 4.947, 3.963], [3.377, 4.463, 5.578], [2.622, 1.39, 5.402], [1.716, 3.176, 5.243], [3.888, 10.652, 4.162], [0.259, 7.92, 5.051], [0.766, 6.134, 4.088], [2.601, 5.678, 4.016], [10.501, 5.272, 5.447], [7.698, 0.346, 4.124], [4.83, 9.322, 5.173], [9.493, 8.29, 4.071], [5.386, 7.717, 4.442], [3.435, 8.628, 6.243], [8.09, 4.944, 6.619], [6.345, 10.305, 5.376], [8.415, 7.617, 5.45], [1.709, 9.127, 5.236], [9.246, 10.39, 5.787], [6.727, 6.307, 5.645], [10.23, 7.105, 6.838], [7.258, 2.042, 5.269], [2.184, 5.177, 7.183], [3.678, 0.929, 7.12], [9.913, 2.411, 6.734], [0.573, 3.853, 6.89], [4.987, 5.459, 6.582], [7.68, 9.351, 6.783], [4.381, 7.154, 7.381], [0.994, 0.127, 5.881], [10.218, 0.599, 6.681], [8.079, 2.971, 6.749], [5.629, 1.426, 6.6], [6.286, 7.765, 7.385], [2.419, 8.978, 7.968], [6.467, 2.804, 7.964], [10.09, 6.826, 2.95], [9.985, 6.903, 2.0], [9.552, 5.044, 5.396], [6.706, 1.677, 2.732], [6.159, 1.301, 2.038], [6.772, 5.285, 3.134], [2.513, 8.651, 3.381], [1.832, 8.44, 2.737], [3.297, 10.146, 3.561], [2.181, 5.664, 9.17], [0.624, 8.335, 7.955], [3.296, 7.439, 8.947], [10.423, 5.449, 8.194], [7.08, 5.728, 9.183], [10.275, 9.222, 9.075], [8.797, 8.26, 8.331], [6.495, 0.048, 8.075], [5.648, 4.563, 8.293], [2.606, 10.374, 9.254], [1.352, 2.419, 8.463], [2.821, 1.285, 8.712], [10.027, 0.214, 8.47], [4.116, 4.697, 9.572], [4.244, 1.758, 9.793], [8.722, 3.316, 9.424], [8.668, 4.98, 8.534], [7.125, 7.611, 9.191], [6.523, 1.388, 9.681], [4.04, 8.061, 10.719], [2.55, 8.759, 11.878], [9.605, -0.003, 11.977], [1.471, 2.404, 12.551], [10.366, 2.024, 9.562], [4.438, 3.292, 10.741], [4.653, 6.287, 11.495], [7.835, 8.041, 10.932], [0.255, 1.175, 11.359], [10.251, 6.825, 12.811], [7.93, 3.975, 11.16], [6.282, 10.917, 11.386], [1.386, 6.204, 10.957], [0.748, 7.869, 11.845], [10.628, -0.561, 13.701], [1.823, 10.424, 10.984], [3.287, 3.535, 12.193], [6.289, 3.16, 10.917], [5.663, 8.714, 9.8], [9.161, 5.406, 10.951], [10.759, 9.303, 10.827], [8.508, 6.8, 12.159], [0.688, 4.253, 13.242], [6.883, 9.245, 12.021], [10.846, 5.262, 11.779], [2.998, 9.006, 12.703], [0.644, 3.699, 10.72], [3.18, 4.481, 12.387], [8.93, 3.027, 12.353], [-0.497, 9.819, 14.35], [8.458, 0.86, 10.504], [0.952, 1.57, 14.348], [11.095, 0.242, 14.101], [8.311, 10.15, 12.878], [0.074, 4.16, 13.982], [7.144, 5.401, 12.406], [4.601, 5.675, 10.69], [5.517, 6.172, 11.936], [5.173, 8.781, 12.536], [7.492, 7.826, 13.402], [5.317, 10.98, 11.49], [2.795, 0.807, 12.164], [5.591, 9.466, 9.181]], "held_atoms": [0, 1, 2, 3, 4, 5, 6, 7, 8, 9, 10, 11, 12, 13, 14, 15, 16, 17, 18, 19, 20, 21, 22, 23, 24, 25, 26, 27, 28, 29, 30, 31, 32, 33, 34, 35, 36, 37, 38, 39, 40, 41, 42, 43, 44, 45, 46, 47, 48], "kicked_atoms": [82, 97, 100], "direction_of_the_kick": [0, 0, 1], "moves_of_over_0.2_Å_by_the_end_of_the_trial_at_1.765_eV": {"Zn 70": [-0.12, 0.12, -0.15], "In 71": [0.01, -0.04, 0.24], "O 82": [-0.21, 0.48, 4.37], "H 97": [0.29, -0.09, 3.56], "F 99": [0.09, 0.01, 0.2], "H 100": [-0.25, 0.01, 3.17], "H 102": [0.13, 0.19, 0.12]}}, "run_times": ["r²SCAN relaxation in VASP (111 atoms): 916 s on 32 vCPUs (Intel Xeon).", "single point in VASP (r²SCAN), 7 runs (108 to 111 atoms): 126 to 468 s each on 32 vCPUs (AMD EPYC, Intel Xeon).", "single points of a free atom or molecule in VASP, in several spin states (r²SCAN), 4 runs (3 atoms): 29 to 54 s each on 16 vCPUs (AMD EPYC, Intel Xeon).", "a leg of a r²SCAN trajectory in VASP, 5 runs (111 atoms): 1,602 to 4,584 s each on 32 vCPUs (AMD EPYC, Intel Xeon).", "single points in VASP (r²SCAN, r²SCAN+rVV10, PBEsol, RPBE), 2 runs (108 to 111 atoms): 256 to 326 s each on 32 vCPUs (AMD EPYC, Intel Xeon).", "single points of a free atom or molecule in VASP, in several spin states (r²SCAN, r²SCAN+rVV10, PBEsol, RPBE) (3 atoms): 114 s on 16 vCPUs (Intel Xeon).", "r²SCAN single point in VASP, with Bader's charges by critic2 (111 atoms): 152 s on 32 vCPUs (Intel Xeon).", "single points in VASP (r²SCAN, HSE06), 2 runs (108 to 111 atoms): 814 to 2,468 s each on 32 vCPUs (AMD EPYC).", "single points of a free atom or molecule in VASP, in several spin states (r²SCAN, HSE06) (3 atoms): 41 s on 16 vCPUs (AMD EPYC)."]}